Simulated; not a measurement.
{"formula": "Ba2PdO3", "space_group": "Immm", "property": "point defect", "of": {"defect": "O vacancy", "site": ["O", "2d", 0.5, 0, 0.5]}, "method": {"name": "r²SCAN supercell at one k-point, searched from several starting structures in PBEsol, corrected for its size, and set against HSE06's band edges", "program": "VASP 6.6.1, with our DFT code for the band edges and the permittivity, and pydefect 0.10.1 for the correction", "known_error": "Seven anion vacancies' levels were 0.6 eV from measured ones on average; formation energies were 0.5 eV off for Schottky and Frenkel pairs, nearly all in halides, and a like calculation of neutral oxygen vacancies was 0.8 eV off."}, "notes": ["O₂ is taken as no richer than at 1000 K and 1 bar, and all else is at 0 K."], "caution": "Some of these results are doubtful; see the notes after them.", "structure": {"cell": {"a": 3.847, "b": 4.102, "c": 13.313}, "sites": [["Ba", "4i", 0, 0, 0.3546], ["Pd", "2a", 0, 0, 0], ["O", "2d", 0.5, 0, 0.5], ["O", "4i", 0, 0, 0.1546]], "relaxed_in": "r²SCAN", "starting_structure": "a measured one from the Crystallography Open Database"}, "values": {"host_band_gap_eV": 1.68, "stable_charges": [0], "further_charges_may_be_stable": true, "transition_levels": [], "formation_energy_with_fermi_level_at_valence_band_top_eV": {"0": 0.69}, "formation_energy_with_fermi_level_in_mid_gap_eV": 0.69, "growth_for_these_energies": {"favours_the_defect": "most", "chemical_potentials_from_elements_at_0_K_eV": {"O": -2.13}, "in_equilibrium_with": ["elemental Pd", "solid BaO from the Materials Project"]}, "opposite_growth": {"chemical_potentials_from_elements_at_0_K_eV": {"O": -1.1}, "in_equilibrium_with": ["O₂ gas at 1000 K and 1 bar"], "adds_to_formation_energy_eV": 1.04}}, "ground_state": {"method": "r²SCAN", "program": "our DFT code", "energy_above_hull_meV_per_atom": 0, "magnetic_order": "none"}, "notes_on_the_results": {"notes": ["The perfect crystal gains by a distortion that a defect or a carrier set off in another calculation, so it is probably unstable at 0 K, and these numbers are for the undistorted form.", "Charges from +2 to 0 were calculated, in a supercell of 54 atoms whose images lie 10.7 Å apart. There, at one mean-value k-point, away from Γ, VASP relaxed seven defect structures with PBEsol, and then, with r²SCAN, the best at each charge that the defect held. A relaxation stops, often at its first step in the second functional, once it is predicted to gain under 4 meV more in the first or 8 meV in the second, and that gain is counted. One that runs out of steps may have up to 50 meV left. The size correction (after Kumagai and Oba) uses a static permittivity taken as 16 to 33 by axis. In our DFT code's perturbation theory with r²SCAN a polar vibration is too near zero in frequency to fix the permittivity, and that vibration is taken as real and very soft. Of two sites it is on the one that is lowest at a charge of +2, by 0.64 eV in PBEsol. Its other charges were started only there, and on another site its levels may differ.", "Aligned by the mean electrostatic potential, HSE06's valence-band top lies 0.93 eV below r²SCAN's, and its conduction-band bottom 0.46 eV above r²SCAN's, whose gap is 0.29 eV with the supercell's settings. Unless it is said below, a deep level stays put while those edges move, so its depth changes by that edge's shift.", "The defect is neutral at every Fermi level, with no level in the gap.", "At a charge of 0, its 2 nearest Pd (at first 2.05 Å away) move about 0.2 Å inwards.", "No run was made at a negative charge, since the search stops where PBEsol shows no level of the defect's own for more electrons, so such a state isn't ruled out.", "The remaining notes are on the crystal's structure and ground state.", "In r²SCAN, a gap as narrow as this crystal's is often half the real one, or less."]}, "run_times": {"this_property": ["Our DFT code, r²SCAN single point (6 atoms, 120 k-points): 6 s on 4 vCPUs (AMD EPYC).", "Our DFT code, HSE06 single point with band energies (6 atoms, 147 k-points, bands at 4 k-points): 50 s on 16 vCPUs (AMD EPYC).", "Our DFT code, r²SCAN single point with band energies (6 atoms, 243 k-points, bands at 4 k-points): 10 s on 4 vCPUs (AMD EPYC).", "Our DFT code, r²SCAN DFPT Γ-point phonons, permittivity and Born charges with their ground state (6 atoms, 240 k-points, 960-point k-mesh for the density and further k-points of its own for the field's response): 62 s on 16 vCPUs (AMD EPYC).", "Our DFT code, r²SCAN DFPT Γ-point phonons with their ground state (6 atoms, 972 k-points): 47 s on 16 vCPUs (AMD EPYC).", "pydefect, finite-size charge corrections, 4 runs: 2 to 3 s each on 4 vCPUs, summing to 10 s.", "Its runs, timed or not, include those on the perfect crystal, and any on an element, but not those behind its hull of competing phases."]}}